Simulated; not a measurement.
{"title": "The residual resistivity of Cu (fcc) with F on sites of Cu, 5.8 for each 100 of all its sites", "composition, at.%": {"Cu": 94.2, "F": 5.8}, "the perfect crystal": "Cu (fcc), Fm-3m (225)", "series": ["The residual resistivity of Cu (fcc) with F on sites of Cu", "The residual resistivity of Cu (fcc) with defects, about 6 for each 100 of all the crystal's sites", "The residual resistivity of metals with F on sites of the host, about 6 for each 100 of all the crystal's sites"], "method": "The Kubo–Greenwood formula, summed by our own script on the levels and velocities of plane-wave PAW DFT in VASP 6.6.1, in r²SCAN, PBEsol and LDA, all on structures that PBEsol relaxed at 520 eV on 2×2×2 k-points. Each method has one self-consistent run on each cell, on 8 other inequivalent k-points, at 400 eV, with a Gaussian smearing of 0.1 eV and the PBE PAW datasets F and Cu. The runs have no spin, and no moments were tried. A periodic cell conducts perfectly by itself, so each one's conductivity, as a mean over directions, was summed with an added scattering rate η of 0.1 to 0.5 eV (a Lorentzian's half width), and fitted to 1/(ρ + aη) + cη. The result is the cells' mean ρ, and the extrapolation is our own. The atoms are at rest, so it leaves out phonons, as well as grain boundaries, surfaces, spin–orbit coupling and localisation beyond the cell.", "structures found by": "Three supercells of different shapes each had 208 Cu sites. In each, 12 random Cu atoms were replaced by F. Each cell was shaken and relaxed on the learned potential PET-MAD, and PBEsol then relaxed its atoms and its cell. The disorder is frozen in, and wasn't annealed. We didn't calculate whether the crystal would hold so much, or would hold it in this form, so a real film may instead have other defects, clusters or a second phase.", "our tests": "We compared about 680 of our results with about 3 defects for each 100 sites, in PBEsol, with the dilute limit by another method and program, which they needn't match exactly. In hosts with ample carriers, about 530 defects with no spin gave a median of 0.99 times that limit, with four fifths between 0.78 and 1.22 times, and all between 0.3 and 2.5. Another 70 weak scatterers, whose limit is under 5 µΩ·cm, gave 0.8 to 2.3 times, and 34 that were run with spin 0.2 to 1.9. In semimetals and other hosts with few carriers, 46 gave 0.1 to 3.3 times. That leaves out the cases that we call unresolved and ten whose guests lay in another place, and no larger amount was compared. The functionals share these errors, so their spread is no bound on them.", "lab check": "This method narrowly passed its lab check on crystals. r²SCAN (or PBEsol, for three with moments) was off by a factor of 1.32 on average, where our limit for passing is 1.35, against the measured residual resistivities of 21 crystals with 2 to 26% of vacancies or solutes. It gave 0.6 to 1.3 times the measured value, but 3.5 times for one nitride whose perfect crystal is unstable. It put in the right order all ten pairs that differ only in amount, and whose measured values differ by over 20%. None had interstitials or exchanged atoms, and none was of NiAl, TiN, Ru, Mo, Rh or Ir.", "doubts": ["Some of these results are doubtful; see the notes after them."], "results": {"r²SCAN": {"the residual resistivity, in µΩ·cm": 28.9, "the same from each cell alone, µΩ·cm": [30.8, 29.3, 26.7], "the same from η of 0.2 to 0.6 eV, µΩ·cm": 29.7, "the same for the perfect crystal, which should give zero, µΩ·cm": 0.0, "states at the Fermi level, per eV and atom": 0.27, "the perfect crystal's states there": 0.29}, "PBEsol": {"the residual resistivity, in µΩ·cm": 27.9, "the same from each cell alone, µΩ·cm": [29.8, 28.4, 25.4], "the same from η of 0.2 to 0.6 eV, µΩ·cm": 28.7, "the same for the perfect crystal, which should give zero, µΩ·cm": 0.0, "states at the Fermi level, per eV and atom": 0.29, "the perfect crystal's states there": 0.31}, "LDA": {"the residual resistivity, in µΩ·cm": 27.7, "the same from each cell alone, µΩ·cm": [29.5, 28.3, 25.1], "the same from η of 0.2 to 0.6 eV, µΩ·cm": 28.5, "the same for the perfect crystal, which should give zero, µΩ·cm": 0.0, "states at the Fermi level, per eV and atom": 0.29, "the perfect crystal's states there": 0.31}}, "the methods' range, as % of their mean": 4, "the resistivity over the number of defects for each 100 of all the sites, µΩ·cm": {"r²SCAN": 5.0, "PBEsol": 4.8, "LDA": 4.8}, "each element's rough share of the states at the Fermi level within the atoms' spheres, in r²SCAN, %": {"Cu": 98, "F": 2}, "the relaxed cells, in PBEsol": {"density, g/cm³": 8.87, "the perfect crystal's density, g/cm³": 9.32, "swelling over the perfect crystal with as many sites, % by volume (unsure by 0.5 points or more)": 0.9, "the largest principal strain of any cell against the perfect crystal, at equal volumes, % (unsure by up to 2 points)": 1.1, "rms move of the atoms from their sites, Å": 0.15, "shortest and typical distance from an atom of the first element to the nearest of the second, Å": {"F–F": [2.47, 2.55], "F–Cu": [2.04, 2.17], "Cu–Cu": [2.36, 2.49]}}, "the first cell": {"vectors, Å": [[3.586, -8.952, 8.909], [3.574, -7.149, -10.673], [12.527, 5.365, 0.003]], "atoms, Å": [["F", 16.31, -10.86, -1.9], ["F", 9.01, -6.75, -5.29], ["F", 11.12, -11.05, -0.31], ["F", 14.41, -6.73, 0.01], ["F", 12.09, -10.61, 2.07], ["F", 6.59, -3.4, -7.26], ["F", 5.17, -9.23, -3.45], ["F", 14.28, 0.12, -3.07], ["F", 14.41, -0.04, -0.51], ["F", 7.02, -2.1, -1.86], ["F", 6.83, -3.8, 3.16], ["F", 8.61, -3.74, 4.88], ["Cu", 16.11, -3.57, -8.88], ["Cu", 16.11, -5.36, -7.11], ["Cu", 16.12, -7.15, -5.34], ["Cu", 14.29, -10.74, -3.58], ["Cu", 16.11, -8.94, -3.55], ["Cu", 17.9, -7.17, -3.54], ["Cu", 14.3, -12.51, -1.73], ["Cu", 17.91, -8.93, -1.75], ["Cu", 10.72, -5.34, -8.85], ["Cu", 12.52, -3.58, -8.86], ["Cu", 14.32, -1.78, -8.86], ["Cu", 8.94, -8.92, -7.07], ["Cu", 10.76, -7.2, -7.1], ["Cu", 12.54, -5.38, -7.1], ["Cu", 14.31, -3.57, -7.11], ["Cu", 8.92, -10.72, -5.3], ["Cu", 10.76, -8.98, -5.32], ["Cu", 12.53, -7.18, -5.33], ["Cu", 14.32, -5.37, -5.33], ["Cu", 16.08, -3.57, -5.35], ["Cu", 8.96, -12.51, -3.55], ["Cu", 10.75, -10.72, -3.53], ["Cu", 12.55, -8.95, -3.56], ["Cu", 14.33, -7.17, -3.55], ["Cu", 16.06, -5.41, -3.55], ["Cu", 8.96, -14.31, -1.76], ["Cu", 10.72, -12.56, -1.8], ["Cu", 12.61, -10.7, -1.8], ["Cu", 14.34, -8.96, -1.76], ["Cu", 16.12, -7.18, -1.78], ["Cu", 14.35, -10.71, 0.04], ["Cu", 16.11, -8.94, 0.03], ["Cu", 17.89, -7.17, 0.02], ["Cu", 5.37, -7.15, -8.89], ["Cu", 7.17, -5.39, -8.88], ["Cu", 8.97, -3.57, -8.8], ["Cu", 5.36, -8.93, -7.09], ["Cu", 7.14, -7.15, -7.1], ["Cu", 8.95, -5.35, -7.12], ["Cu", 10.76, -3.57, -7.1], ["Cu", 12.52, -1.77, -7.1], ["Cu", 14.31, 0.0, -7.09], ["Cu", 5.36, -10.74, -5.35], ["Cu", 7.16, -8.95, -5.33], ["Cu", 10.79, -5.32, -5.34], ["Cu", 12.54, -3.57, -5.32], ["Cu", 14.31, -1.78, -5.31], ["Cu", 7.16, -10.73, -3.54], ["Cu", 8.96, -8.96, -3.56], ["Cu", 10.76, -7.19, -3.57], ["Cu", 12.53, -5.38, -3.55], ["Cu", 14.32, -3.57, -3.56], ["Cu", 7.18, -12.51, -1.77], ["Cu", 8.93, -10.72, -1.77], ["Cu", 10.75, -8.93, -1.77], ["Cu", 12.53, -7.17, -1.78], ["Cu", 14.31, -5.35, -1.8], ["Cu", 16.08, -3.57, -1.73], ["Cu", 7.16, -14.32, 0.02], ["Cu", 8.9, -12.55, -0.02], ["Cu", 12.6, -8.9, 0.0], ["Cu", 16.16, -5.34, 0.03], ["Cu", 14.34, -8.94, 1.79], ["Cu", 16.15, -7.16, 1.84], ["Cu", 3.57, -7.15, -7.09], ["Cu", 5.35, -5.4, -7.1], ["Cu", 5.37, -7.16, -5.33], ["Cu", 7.13, -5.35, -5.33], ["Cu", 8.96, -3.56, -5.36], ["Cu", 10.76, -1.77, -5.32], ["Cu", 12.52, 0.01, -5.32], ["Cu", 7.15, -7.19, -3.55], ["Cu", 8.95, -5.35, -3.53], ["Cu", 10.73, -3.57, -3.56], ["Cu", 12.51, -1.8, -3.54], ["Cu", 5.37, -10.76, -1.73], ["Cu", 7.19, -8.94, -1.76], ["Cu", 8.96, -7.17, -1.78], ["Cu", 10.75, -5.4, -1.79], ["Cu", 12.53, -3.57, -1.77], ["Cu", 14.31, -1.85, -1.79], ["Cu", 7.17, -10.74, 0.01], ["Cu", 8.97, -8.95, 0.01], ["Cu", 10.76, -7.18, 0.01], ["Cu", 12.5, -5.35, 0.0], ["Cu", 14.32, -3.56, 0.03], ["Cu", 7.13, -12.53, 1.81], ["Cu", 8.91, -10.69, 1.8], ["Cu", 10.76, -8.93, 1.76], ["Cu", 12.54, -7.17, 1.8], ["Cu", 14.33, -5.35, 1.83], ["Cu", 16.11, -3.58, 1.81], ["Cu", 12.57, -8.91, 3.6], ["Cu", 14.33, -7.16, 3.57], ["Cu", 16.11, -5.37, 3.58], ["Cu", 3.57, -5.37, -5.32], ["Cu", 5.35, -3.58, -5.29], ["Cu", 7.13, -1.78, -5.28], ["Cu", 3.6, -7.17, -3.57], ["Cu", 5.38, -5.39, -3.55], ["Cu", 7.19, -3.6, -3.59], ["Cu", 8.96, -1.78, -3.55], ["Cu", 10.74, 0.0, -3.54], ["Cu", 12.49, 1.83, -3.55], ["Cu", 5.38, -7.17, -1.77], ["Cu", 7.18, -5.39, -1.78], ["Cu", 8.99, -3.6, -1.76], ["Cu", 10.73, -1.78, -1.76], ["Cu", 12.45, 0.01, -1.75], ["Cu", 5.39, -8.95, 0.02], ["Cu", 7.17, -7.17, 0.01], ["Cu", 8.96, -5.39, 0.0], ["Cu", 10.74, -3.59, -0.01], ["Cu", 12.51, -1.81, 0.03], ["Cu", 5.37, -10.73, 1.8], ["Cu", 7.17, -8.95, 1.81], ["Cu", 8.98, -7.17, 1.79], ["Cu", 10.75, -5.37, 1.78], ["Cu", 12.55, -3.58, 1.78], ["Cu", 14.33, -1.78, 1.79], ["Cu", 7.16, -10.73, 3.59], ["Cu", 8.98, -8.95, 3.57], ["Cu", 10.76, -7.16, 3.58], ["Cu", 12.54, -5.37, 3.57], ["Cu", 14.33, -3.58, 3.58], ["Cu", 12.54, -7.16, 5.38], ["Cu", 14.32, -5.36, 5.37], ["Cu", 16.12, -3.57, 5.35], ["Cu", 1.79, -3.58, -5.31], ["Cu", 3.61, -3.54, -3.55], ["Cu", 5.37, -1.75, -3.57], ["Cu", 7.18, 0.02, -3.54], ["Cu", 3.67, -5.39, -1.79], ["Cu", 5.34, -3.61, -1.77], ["Cu", 8.94, 0.0, -1.75], ["Cu", 10.74, 1.81, -1.75], ["Cu", 12.53, 3.59, -1.76], ["Cu", 3.62, -7.18, 0.03], ["Cu", 5.39, -5.37, 0.02], ["Cu", 7.17, -3.59, 0.02], ["Cu", 8.95, -1.79, 0.02], ["Cu", 10.74, 0.0, 0.03], ["Cu", 12.51, 1.81, 0.03], ["Cu", 5.38, -7.16, 1.81], ["Cu", 7.21, -5.43, 1.75], ["Cu", 8.99, -3.58, 1.75], ["Cu", 10.74, -1.8, 1.81], ["Cu", 12.54, 0.0, 1.78], ["Cu", 5.38, -8.94, 3.58], ["Cu", 7.18, -7.15, 3.58], ["Cu", 9.01, -5.39, 3.56], ["Cu", 10.78, -3.59, 3.56], ["Cu", 12.55, -1.8, 3.56], ["Cu", 14.32, -0.01, 3.56], ["Cu", 5.37, -10.72, 5.35], ["Cu", 7.18, -8.94, 5.36], ["Cu", 8.97, -7.15, 5.36], ["Cu", 10.77, -5.38, 5.37], ["Cu", 12.53, -3.58, 5.36], ["Cu", 14.32, -1.8, 5.36], ["Cu", 10.75, -7.16, 7.16], ["Cu", 12.52, -5.39, 7.14], ["Cu", 14.36, -3.58, 7.12], ["Cu", 1.79, -3.48, -1.75], ["Cu", 3.59, -1.77, -1.78], ["Cu", 5.37, 0.04, -1.76], ["Cu", 3.6, -3.54, 0.01], ["Cu", 5.38, -1.76, 0.01], ["Cu", 7.16, 0.01, 0.02], ["Cu", 8.93, 1.79, 0.03], ["Cu", 10.75, 3.56, 0.03], ["Cu", 3.58, -5.37, 1.79], ["Cu", 5.31, -3.56, 1.72], ["Cu", 7.17, -1.78, 1.78], ["Cu", 8.94, -0.02, 1.8], ["Cu", 10.73, 1.78, 1.8], ["Cu", 3.58, -7.15, 3.57], ["Cu", 5.34, -5.4, 3.6], ["Cu", 8.97, -1.82, 3.58], ["Cu", 10.75, -0.02, 3.57], ["Cu", 5.39, -7.15, 5.36], ["Cu", 7.18, -5.36, 5.37], ["Cu", 10.77, -1.8, 5.34], ["Cu", 5.38, -8.93, 7.13], ["Cu", 7.18, -7.14, 7.13], ["Cu", 8.98, -5.37, 7.15], ["Cu", 1.79, -1.78, 0.02], ["Cu", 3.59, 0.01, 0.0], ["Cu", 5.37, 1.8, 0.04], ["Cu", 1.79, -3.58, 1.78], ["Cu", 3.58, -1.78, 1.8], ["Cu", 5.38, -0.01, 1.81], ["Cu", 3.57, -3.57, 3.57], ["Cu", 3.57, -5.37, 5.36], ["Cu", 3.59, -7.17, 7.14], ["Cu", 3.58, -7.14, -10.66]]}, "notes_on_the_results": {"doubts": ["In the relaxation up to 8 of a cell's atoms on sites moved by over 0.6 Å, so many of its defects may have changed their form, and the name says only how they began."]}, "run_times": ["relaxations with the learned potential PET-MAD, and not DFT, 4 runs (208 atoms): 42 to 74 s each on 4 vCPUs (AMD EPYC).", "PBEsol relaxation, in VASP, 5 runs (208 atoms): 1,709 to 10,714 s each on 32 vCPUs (AMD EPYC).", "r²SCAN single point with optical matrix elements, in VASP, 6 runs (208 atoms): 2,361 to 6,589 s each on 32 vCPUs (AMD EPYC, Intel Xeon).", "PBEsol single point with optical matrix elements, in VASP, 6 runs (208 atoms): 2,373 to 4,046 s each on 32 vCPUs (AMD EPYC).", "LDA single point with optical matrix elements, in VASP, 6 runs (208 atoms): 1,741 to 4,226 s each on 32 vCPUs (AMD EPYC, Intel Xeon)."]}